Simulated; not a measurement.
{"formula": "La3FeCu", "space_group": "C2/m", "property": "electric field gradients and quadrupole couplings", "method": {"name": "r²SCAN", "program": "dft", "known_error": "These runs use the DFT code's usual PAW data, as the ground state did."}, "notes": ["The gradients are for atoms at rest. Vzz is the tensor's principal value of largest size. A coupling is the size of eQVzz/h, for the isotope's tabulated quadrupole moment Q (Stone, IAEA, INDC(NDS)-0833, 2021). A site's number counts its element's sites in the structure's order.", "At La1, La2, La3 and Fe, a coarser mesh of k-points may change the gradient by up to a quarter, or by 0.04 × 10²¹ V/m² where it is small.", "The gradients are those of the magnetic state, whose order, uneven filling of the orbitals or slight distortion can give a site a gradient or an asymmetry that the structure's symmetry forbids. Where it makes a site's atoms differ, the largest is given. An NQR line leaves out the hyperfine field of that order, which would split it.", "The remaining notes are on the crystal's structure and ground state.", "r²SCAN puts the magnetic metals Cr, Fe and Co too low in energy beside many of their compounds, so one that has been made can seem unstable, most of all where that element is among its competing phases.", "r²SCAN can give a metal moments that are too large, or that the real one lacks, and can choose the wrong order."], "caution": "Some of these results are doubtful; see the notes after them.", "values": {"sites": {"La1": {"Vzz_1e21_V_per_m2": -7.32, "asymmetry": 0.73, "isotope": "139La", "quadrupole_coupling_size_MHz": 36.4, "highest_NQR_line_MHz": 7.36}, "La2": {"Vzz_1e21_V_per_m2": 4.64, "asymmetry": 0.88, "isotope": "139La", "quadrupole_coupling_size_MHz": 23.1, "highest_NQR_line_MHz": 4.54}, "La3": {"Vzz_1e21_V_per_m2": -4.69, "asymmetry": 0.72, "isotope": "139La", "quadrupole_coupling_size_MHz": 23.4, "highest_NQR_line_MHz": 4.73}, "Fe": {"Vzz_1e21_V_per_m2": 3.86, "asymmetry": 0.11}, "Cu": {"Vzz_1e21_V_per_m2": -5.34, "asymmetry": 0.26, "Vzz_axis": "at 23° to its shortest bond (to Cu)", "isotope": "63Cu", "quadrupole_coupling_size_MHz": 28.4, "highest_NQR_line_MHz": 14.4}}}, "structure": {"cell": {"a": 16.636, "b": 3.917, "c": 8.614, "beta": 95.76}, "sites": [["La", "4i", 0.0643, 0, 0.3236], ["La", "4i", 0.2278, 0, 0.6811], ["La", "4i", 0.4025, 0, 0.0639], ["Fe", "4i", 0.2219, 0, 0.0526], ["Cu", "4i", 0.4256, 0, 0.4224]], "relaxed_in": "r²SCAN", "starting_structure": "a calculated one from the Alexandria database"}, "ground_state": {"method": "r²SCAN", "program": "dft", "energy_above_hull_meV_per_atom": 113, "magnetic_order": "ferromagnetic"}, "notes_on_the_results": {"notes": ["Where the asymmetry is near 1, Vzz's sign and axis say little."]}, "run_times": {"this_property": ["r²SCAN single point with electric field gradients (10 atoms, 1,470 k-points, spin-polarised): 7.5 min on 16 vCPUs (Intel Xeon).", "r²SCAN single point with electric field gradients on a coarser k-mesh as a check (10 atoms, 768 k-points, spin-polarised): 2.9 min on 16 vCPUs (Intel Xeon).", "Together these used 2.8 vCPU-hours."]}}